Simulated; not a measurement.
{"formula": "MgZr3N", "space_group": "Pm-3m", "property": "surface energy and work function", "of": {"face": "(1 1 0)", "terminations": ["2 Zr, with MgZrN at 1.60 Å beneath it as cut", "MgZrN, with 2 Zr at 1.60 Å beneath it as cut"]}, "method": {"name": "r²SCAN on a slab", "program": "dft", "known_error": "In our r²SCAN tests, work functions were 0.2 eV too low on average and up to 0.7 (37 faces of 16 crystals), and five elements' mean surface energies within 21% of measurement; compounds' are untested."}, "notes": ["The surface stress is rough: in our test on one face of a metal, it went from 0.8 to 1.9 N/m with the mesh and the thickness.", "The cut breaks 20.8 Mg–Zr (3.19 Å), 20.8 Zr–Zr (3.19 Å) and 6.9 Zr–N (2.26 Å) bonds per nm², for the two new faces together.", "The slab's two sides differ, so its energy and stress are their means, and any pair of numbers is in the order of the terminations.", "The slab is bare and stoichiometric. A learned potential (PET-OMat) chose its cut and starting positions, from which r²SCAN relaxed it, with its middle held. A reconstruction may have been missed, and no other thickness was tried."], "values": {"mean_surface_energy_J_per_m2": 2.12, "work_function_eV": [3.07, 3.02], "mean_tensile_surface_stress_averaged_over_directions_N_per_m": 1.7, "outer_atoms_move_out_from_slab_middle_A": [{"Zr": -0.07}, {"Mg": -0.05, "Zr": 0.11, "N": -0.12}]}, "structure": {"cell": {"a": 4.518}, "sites": [["Mg", "1a", 0, 0, 0], ["Zr", "3c", 0, 0.5, 0.5], ["N", "1b", 0.5, 0.5, 0.5]], "relaxed_in": "r²SCAN", "starting_structure": "a calculated one, made by putting other elements into a structure from the Materials Project or the Crystallography Open Database and relaxing it with the learned potential PET-OMat", "slab": {"atoms": 25, "thickness_A": 16.0, "surface_cell": {"a": 4.52, "b": 6.39, "gamma": 90.0}}}, "ground_state": {"method": "r²SCAN", "program": "dft", "energy_above_hull_meV_per_atom": 34, "magnetic_order": "none"}, "notes_on_the_results": {"notes": ["Another cut of this face gives 2.05 J/m²."]}, "run_times": {"this_property": ["The learned potential PET-OMat, first guess at the structure, which DFT may not use (5 atoms): 11 s on 4 vCPUs (AMD EPYC).", "The learned potential PET-OMat, screening and relaxations of candidate slabs, 3 runs (at most 112 atoms): from 31 s (1 face) to 95 s (7 faces) on 16 vCPUs, summing to 2.8 min.", "r²SCAN relaxation in a fixed cell (15 atoms, 64 k-points, cell with vacuum, 5 steps): 24 s on 4 vCPUs (Intel Xeon 6975P-C).", "r²SCAN single point, 3 runs: from 8 s (5 atoms, 2,160 k-points) to 2.3 min (10 atoms, 1,125 k-points) on 4 vCPUs, summing to 3.3 min.", "r²SCAN single point (10 atoms, 1,134 k-points): 38 s on 16 vCPUs (Intel Xeon).", "r²SCAN relaxation in a fixed cell, 4 runs (cell with vacuum): from 22 s (30 atoms, 36 k-points, 5 steps) to 82 s (60 atoms, 24 k-points, 5 steps) on 16 vCPUs (AMD EPYC), summing to 3.2 min.", "r²SCAN single point, 4 runs (cell with vacuum): from 27 s (30 atoms, 81 k-points) to 70 s (60 atoms, 45 k-points) on 16 vCPUs (AMD EPYC), summing to 3.0 min.", "r²SCAN single point, 2 runs (5 atoms): 26 s (2,025 k-points) and 27 s (2,268 k-points) on 4 vCPUs (AMD EPYC).", "Together these used 2.9 vCPU-hours.", "These runs were for 5 cuts of its faces together."]}}